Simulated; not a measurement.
{"title": "A matched pair for the selective deposition of HfO₂: HfCp(NMe₂)₃, with MeSH as the inhibitor, on W(110) and on Si₃N₄", "precursor": "HfCp(NMe₂)₃ [(cyclopentadienyl)tris(dimethylamido)hafnium]", "inhibitor": "MeSH [methanethiol]", "co-reactant": "H₂O [water]", "series": ["Selective deposition: each precursor, after MeSH [methanethiol], on two surfaces. The first is bare W(110), and the second is amorphous Si₃N₄ with 4.3 NH₂ and 4.3 NH per nm²", "Selective deposition: HfCp(NMe₂)₃ [(cyclopentadienyl)tris(dimethylamido)hafnium], after each inhibitor, on two surfaces. The first is bare W(110), and the second is amorphous Si₃N₄ with 4.3 NH₂ and 4.3 NH per nm²"], "method": "Plane-wave PAW DFT, on periodic slabs. Learned potentials quenched any glass and proposed the poses and paths, and r²SCAN+rVV10 refined the lowest, so it gives the structures, bond lengths and charges. The other functionals' energies are single points on those structures, with hybrids only where the slab has a gap. A lower pose or path may exist, and only a few sorts of first reaction were searched. On a layer those were up to three sorts at what is left of the surface, and one attack on the inhibitor.", "known_errors": "Such calculations failed our test of whether they predict a measured selectivity. A kinetic rule, which we fixed beforehand, turned their energies into a call of growth on one surface, on the other, or with no selectivity. It was right for 22 of 50 published cases (44%), where always saying “no selectivity” is right for 25. Of the 25 selective cases it got 6 and had 3 backwards, and it called 9 of the other 25 selective. Where all the functionals agreed it was right for 19 of 38. On 24 further cases it got 11, as does that same guess. This tests the slabs, the energies and that rule together, and says nothing of any one energy's accuracy. The simpler comparisons of rates that are given here weren't tested themselves, and neither they nor the methods' agreement should be read as a forecast of whether or where a film grows. Each surface is one small, ideal patch, which is taken to stay as it is. A rate is that of the most reactive site that was found, however scarce, so a face with few such sites can seem as reactive as one with many. Steps, grain boundaries, dirt, later reactions, the precursor's decomposition in the gas and the growth of nuclei are left out, so a ratio of first steps' rates isn't a film's selectivity. This method's transition states missed our check against measurements: r²SCAN+rVV10 put 18 of 19, mostly of small molecules on silicon and metals, lower against the gas than experiments do, and was off by 0.38 eV on average (76% of their mean size, or 3.7 decades in a rate at 250 °C), and rev-vdW-DF2 by 0.30 eV (59%). A second check judged r²SCAN+rVV10's mean errors by pass marks that we fixed beforehand. Its measurements are mostly of small molecules, and its desorptions mostly of weakly bound ones, near 200 K. The 55 free-energy barriers to desorption from metals were 22% off, mostly too high, which passes, but is no better than guessing one value for all (rev-vdW-DF2 was 30% off, mostly too low, and misses). Without Au and Ag r²SCAN+rVV10's error is 32%, which would miss. The 31 on bare oxides and graphite were 18% off, which passes (rev-vdW-DF2 was 29% off, and misses). The 20 prefactors of desorption were 1.5 decades off, mostly too high, which only just passes, but is no better than guessing one value for all. The 16 free-energy barriers to a first reaction on metals were 26% off, mostly too low, which misses (rev-vdW-DF2 was 26% off, mostly too low, and misses). The 14 free-energy barriers to a layer's decomposition on metals were 51% off, mostly too high, which misses, and is no better than guessing one value for all (rev-vdW-DF2 was 50% off, and misses). The worst was four times too high, in a perfect layer that left its fragments no free site, and 3 more layers gave no value. The 10 chances that a precursor reacts at a collision were 4.2 decades off, too high in 8, which misses, and is no better than guessing one value for all (rev-vdW-DF2 was 4.0 decades off, too high in 8, and misses). About half of those references are our estimates from the dose that saturates a face, whereas the calculation is for its best site. The 12 chances that H₂ or CH₄ reacts at a collision with a metal were 1.6 decades off, too high in 12, which passes (rev-vdW-DF2 was 1.0 decades off, too high in 10, and passes). The 43 full layers' densities were 27% off, which misses. On metals the outcome was right for 42 of 43 molecules that react on heating, and 18 of 27 that leave whole, which misses. Another 5 of its slowest cases hadn't ended. No rate was checked for a precursor of Mo, Ru or Hf, on a native oxide, or for any precursor on a layer. The Si₃N₄ slab isn't in its lowest form. The values here count from the slab as it was prepared, unless they say otherwise.", "definitions": "Energies are electronic ones, in eV, with no zero-point term. A binding energy, a top and a reaction energy count from the surface and the molecule apart, and are negative where they lie lower. A reaction's top is its highest saddle, or what stands in for one, and its products may lie higher still. Its barrier is that top above the whole molecule's bound state, as it's given. No barrier was searched between that state and the gas or a path's start, so the desorption barrier is taken as the binding's size. A reaction's values are those of the site where its path was followed, and its product may lie lower at another. A table of the fastest reaction's rates takes each method's own fastest at each temperature. But on a layer each reaction's way in from the gas was followed too, and gives the top where it's the harder step. A layer's loss counts from the intact layer, with any co-reactant apart. It's that of one of the better-held molecules, so a weaker one may go sooner, and the last ones later. A method that has no value for it is given r²SCAN+rVV10's in the fates. Those and the uptakes are a freshly dosed layer's, before any co-reactant. A star marks what is bound to the surface, and ·H a molecule or ligand that has taken up a hydrogen.", "rates": {"about": "Rates are by transition-state theory, from each named method's energies on r²SCAN+rVV10's structures, with a value for each temperature. The spread is the range of the methods' logarithms. rev-vdW-DF2 and optB88-vdW are close kin, so their agreement shows little. Gases are ideal, with their translation, rigid rotation, symmetry number and spin. Calculated vibrations are r²SCAN+rVV10's harmonic ones, of the whole molecule and of the surface's light atoms that it engages. A small imaginary one counts as real, and any under 50 cm⁻¹ is raised to that. Estimated vibrations come from a rule of ours, which turns a gas's rigid motions into soft vibrations and is fitted to calculated ones, so their prefactors are only typical ones. On 919 calculated states, most of them outside that fit, it misses the free energy's thermal part by 12% on average (about 13-fold in a rate at 280 °C), and by far more with bulky ligands, so it's shifted to match a like calculated state where there is one. For a bulky precursor that is bonded or reacting on an insulator's layer, that shift instead comes from fits of ours to how tightly its structure is held, made on about 4,000 calculated states. With each face left out in turn, they miss those states' thermal part by 5% on average (about threefold in a rate at 250 °C). They're less sure in the most crowded states, and at a top that is no saddle. On a conductor's layer the same fits are used, and are less sure, since they were made on insulators. They're corrected there by half of their mean miss on the clean face, for that precursor or else for others. Every site is taken to cover 0.2 nm², to match the calculated one, to ignore its neighbours and to trap each molecule that strikes it while it's empty. Desorption follows from that by detailed balance. “At once” marks a constant over kT/h, about 10¹³ s⁻¹, where this theory fails and no spread is given. A reaction's rate is how fast an unreacted site is converted for good, if that were its only reaction. A product can fall back until its by-product leaves, or until a further step uses it up, which is assumed to take a second. Only the time that a site spends unreacted is counted, so a rate can exceed that step's. A reaction with no barrier, whose product lies below the bound molecule, is taken straight from the gas, with no wait as that molecule, so its rate is an upper limit. A layer's group that leaves as a molecule counts as lost only once it's in the gas. An H atom that splits off an arriving molecule on a metal is assumed not to return. The rate includes the wait for a molecule, so it can't exceed the collisions, and methods that all reach that limit may still differ on the barrier. Tunnelling, other conformers and a weakly bound molecule's free gliding are left out, so the spread isn't the whole error. These are single steps on an ideal face, and not rates of growth.", "celsius": [150, 250, 350], "pressures_Pa": {"precursor": 10, "inhibitor": 100, "co-reactant": 100}}, "surfaces": {"W(110)": {"is": "bare W(110)", "work_function_eV": {"r²SCAN+rVV10": 4.99}}, "Si₃N₄": {"is": "amorphous Si₃N₄ with 4.3 NH₂ and 4.3 NH per nm²", "note": "This is one patch of 1.2 nm² of one glass, whose sites differ from each other and from other patches'. Its top has tetrahedra that share an edge, which may be unusually reactive.", "slab's_band_edges_from_the_vacuum_eV": {"r²SCAN+rVV10": {"highest_filled": -4.53, "lowest_empty": -0.76}, "HSE06-D3(BJ)": {"highest_filled": -5.15, "lowest_empty": -0.75}}}}, "precursor_on_the_clean_surfaces": {"W(110)": {"cell": "1.13 nm², 64 atoms before the gas, 3×3 k-points and 510 eV", "doubts": ["Some of these results are doubtful; see the notes after them."], "whole_molecule": {"held_by": "3 bonds between its Hf and the face's W, 7 bonds between its C and the face's W and 2 bonds between its N and the face's W", "shortest_distances_Å": {"its Hf to the face's W": 2.91, "its C to the face's W": 2.22, "its N to the face's W": 2.3}, "its_most_stretched_bond": "Hf–C, by 90%", "bader_charge_of_the_bound_molecule_e": -1.34, "binding_energy_eV": {"r²SCAN+rVV10": -4.46, "rev-vdW-DF2": -3.85, "optB88-vdW": -3.6, "spread": "0.86 eV (19%)"}, "vibrations": "calculated", "desorption": {"log10_prefactor_per_second_at_250_C": 22.3, "log10_rate_constant_per_second": {"r²SCAN+rVV10": [-31.5, -21.2, -14.2], "rev-vdW-DF2": [-24.2, -15.3, -9.3], "optB88-vdW": [-21.2, -12.9, -7.2], "spread": [10.3, 8.3, 7.0]}}}, "fastest_reaction_by_r²SCAN+rVV10_at_250_C": {"equation": "HfCp(NMe₂)₃ → C₁₁H₂₂HfN₃* + H*, by C–H scission", "doubts": ["Its top is the highest structure on the lowest way through all that DFT's search calculated, and may be no true saddle.", "Some of these results are doubtful; see the notes after them."], "sort": "scission of one of its C–H bonds", "lengths_at_its_top_Å": {"C–H, parting": 1.48}, "bader_charge_of_the_gas's_atoms_at_its_end_e": -2.16, "barrier_eV": {"r²SCAN+rVV10": 0.51, "rev-vdW-DF2": 0.52, "optB88-vdW": 0.62, "spread": "0.11 eV (22%)"}, "vibrations": "calculated", "log10_prefactor_per_second_at_250_C": 12.9, "notes_on_the_results": {"doubts": ["An approximate top stands in for its transition state, so its rate is rough.", "On its path the molecule comes near its periodic image, so the values include that contact."]}}, "log10_rate_of_the_fastest_reaction_per_site_per_second": {"r²SCAN+rVV10": [4.1, 4.1, 4.0], "rev-vdW-DF2": [4.1, 4.1, 4.0], "optB88-vdW": [4.1, 4.1, 4.0], "spread": [0.0, 0.0, 0.0]}, "other_reactions": [{"equation": "HfCp(NMe₂)₃ → Hf(C₅H₅)(NMe₂)₂* + NMe₂*", "doubts": ["Some of these results are doubtful; see the notes after them."], "notes_on_the_results": {"doubts": ["On its path the molecule comes near its periodic image, so the values include that contact.", "Its reaction energy is that of a lower form of the product, to which no way was calculated."]}}, {"equation": "HfCp(NMe₂)₃ → Hf(NMe₂)₃* + C₅H₅*", "no_result": "DFT followed it, but its top, its product or its rate was unsound, so its values are left out. As calculated it wasn't clearly faster than those that are given, though it might be."}], "notes_on_the_results": {"doubts": ["The bound molecule comes within 2.2 Å of its periodic image, so its energy includes that contact.", "The bound molecule has a bond far longer than in the gas (Hf–C, by 90%), so it's only loosely called whole. Its binding, and the barriers that count from it, are those of a molecule that has already opened or partly come apart."]}}, "Si₃N₄": {"doubts": ["Some of these results are doubtful; see the notes after them."], "whole_molecule": {"held_by": "1 hydrogen bond between its N and the face's H", "shortest_distances_Å": {"its N to the face's H": 2.15}, "bader_charge_of_the_bound_molecule_e": 0.0, "binding_energy_eV": {"r²SCAN+rVV10": -1.09, "rev-vdW-DF2": -0.96, "optB88-vdW": -1.28, "HSE06-D3(BJ)": -1.22, "ωB97M-V": -1.21, "spread": "0.32 eV (29%)"}, "vibrations": "calculated", "desorption": {"log10_prefactor_per_second_at_250_C": 19.2, "log10_rate_constant_per_second": {"r²SCAN+rVV10": [7.5, 9.8, 11.3], "rev-vdW-DF2": [9.1, 11.1, 12.3], "optB88-vdW": [5.3, 8.0, 9.8], "HSE06-D3(BJ)": [6.1, 8.6, 10.3], "ωB97M-V": [6.1, 8.6, 10.3], "spread": [3.8, 3.1, 2.5]}}}, "fastest_reaction_by_r²SCAN+rVV10_at_250_C": {"equation": "N–H* + HfCp(NMe₂)₃ → N–Hf(C₅H₅)(NMe₂)₂* + HNMe₂", "sort": "exchange of its NMe₂ with the face's N–H", "lengths_at_its_top_Å": {"N–H, parting": 1.25, "H–N, forming": 1.35, "Hf–N, forming": 2.56}, "barrier_eV": {"r²SCAN+rVV10": 0.61, "rev-vdW-DF2": 0.66, "optB88-vdW": 0.67, "HSE06-D3(BJ)": 0.62, "ωB97M-V": 0.67, "spread": "0.06 eV (10%)"}, "reaction_energy_with_the_by_product_in_the_gas_eV": {"r²SCAN+rVV10": -0.83, "rev-vdW-DF2": -0.72, "optB88-vdW": -0.96, "HSE06-D3(BJ)": -1.06, "ωB97M-V": -1.0, "spread": "0.34 eV (41%)"}, "desorption_barrier_of_the_by_product_eV": {"r²SCAN+rVV10": 0.34, "rev-vdW-DF2": 0.2, "optB88-vdW": 0.33, "HSE06-D3(BJ)": 0.26, "ωB97M-V": 0.4, "spread": "0.20 eV (59%)"}, "vibrations": "calculated", "log10_prefactor_per_second_at_250_C": 11.1}, "log10_rate_of_the_fastest_reaction_per_site_per_second": {"r²SCAN+rVV10": [1.5, 0.4, -0.4], "rev-vdW-DF2": [-0.6, -1.3, -1.8], "optB88-vdW": [3.0, 1.6, 0.7], "HSE06-D3(BJ)": [2.8, 1.5, 0.6], "ωB97M-V": [2.2, 1.0, 0.2], "spread": [3.6, 2.9, 2.5]}, "other_reactions": [{"equation": "N–H* + HfCp(NMe₂)₃ → N–Hf(NMe₂)₃* + CpH", "doubts": ["Some of these results are doubtful; see the notes after them."], "r²SCAN+rVV10": {"reaction_energy_with_the_by_product_in_the_gas_eV": -0.12}, "notes_on_the_results": {"doubts": ["On its path the molecule comes near its periodic image, so the values include that contact."]}}, {"equation": "HfCp(NMe₂)₃ → HfC₁₁H₂₃N₃*, with new covalent bonds", "no_result": "DFT followed it, but its top, its product or its rate was unsound, so its values are left out. As calculated it wasn't clearly faster than those that are given, though it might be."}], "notes_on_the_results": {"doubts": ["The search for poses also met a reacted state at about -1.5 eV in r²SCAN+rVV10, below the bound molecule and every product on the surface that is given. No path to it is given, so the molecule may be held more firmly than these values and rates suggest."]}}}, "inhibitor_on_the_clean_surfaces": {"W(110)": {"cell": "1.13 nm², 64 atoms before the gas, 3×3 k-points and 510 eV", "whole_molecule": {"held_by": "2 bonds between its S and the face's W", "shortest_distances_Å": {"its S to the face's W": 2.42}, "bader_charge_of_the_bound_molecule_e": -0.2, "binding_energy_eV": {"r²SCAN+rVV10": -1.9, "rev-vdW-DF2": -1.64, "optB88-vdW": -1.55, "spread": "0.35 eV (18%)"}, "vibrations": "calculated", "desorption": {"log10_prefactor_per_second_at_250_C": 17.4, "log10_rate_constant_per_second": {"r²SCAN+rVV10": [-4.1, 0.1, 2.8], "rev-vdW-DF2": [-1.0, 2.6, 4.9], "optB88-vdW": [0.1, 3.4, 5.6], "spread": [4.2, 3.3, 2.8]}}}, "fastest_reaction_by_r²SCAN+rVV10_at_250_C": {"equation": "MeSH → SMe* + H*, by S–H scission", "doubts": ["Some of these results are doubtful; see the notes after them."], "sort": "scission of its S–H bond", "bader_charge_of_the_gas's_atoms_at_its_end_e": -1.07, "vibrations": "calculated", "notes_on_the_results": {"doubts": ["No barrier was found on the path to its product, so its rate is an upper limit."]}}, "log10_rate_of_the_fastest_reaction_per_site_per_second": {"r²SCAN+rVV10": [5.6, 5.5, 5.5], "rev-vdW-DF2": [5.6, 5.5, 5.5], "optB88-vdW": [5.6, 5.5, 5.5], "spread": [0.0, 0.0, 0.0]}, "other_reactions": [{"equation": "MeSH → CH₃S* + H*, by C–H scission"}]}, "Si₃N₄": {"whole_molecule": {"held_by": "1 hydrogen bond between its H and the face's N and 1 hydrogen bond between its S and the face's H", "shortest_distances_Å": {"its H to the face's N": 1.98, "its S to the face's H": 2.46}, "bader_charge_of_the_bound_molecule_e": -0.04, "binding_energy_eV": {"r²SCAN+rVV10": -0.61, "rev-vdW-DF2": -0.58, "optB88-vdW": -0.67, "HSE06-D3(BJ)": -0.7, "ωB97M-V": -0.57, "spread": "0.13 eV (21%)"}, "vibrations": "calculated", "desorption": {"log10_prefactor_per_second_at_250_C": 16.0, "log10_rate_constant_per_second": {"r²SCAN+rVV10": [9.8, 11.0, 11.8], "rev-vdW-DF2": [10.3, 11.4, 12.1], "optB88-vdW": [9.2, 10.5, 11.3], "HSE06-D3(BJ)": [8.8, 10.2, 11.1], "ωB97M-V": [10.3, 11.4, 12.1], "spread": [1.5, 1.2, 1.0]}}}, "fastest_reaction_by_r²SCAN+rVV10_at_250_C": {"equation": "NH₂* + MeSH → SMe* + NH₃", "sort": "condensation of its S–H with the face's N–H group", "lengths_at_its_top_Å": {"S–H, parting": 2.28, "H–N, forming": 1.03, "Si–S, forming": 2.82}, "barrier_eV": {"r²SCAN+rVV10": 1.12, "rev-vdW-DF2": 1.03, "optB88-vdW": 1.09, "HSE06-D3(BJ)": 1.1, "ωB97M-V": 1.14, "spread": "0.11 eV (10%)"}, "top_eV": {"r²SCAN+rVV10": 0.5, "rev-vdW-DF2": 0.45, "optB88-vdW": 0.42, "HSE06-D3(BJ)": 0.39, "ωB97M-V": 0.56, "spread": "0.17 eV (34%)"}, "desorption_barrier_of_the_by_product_eV": {"r²SCAN+rVV10": 0.56, "rev-vdW-DF2": 0.53, "optB88-vdW": 0.58, "HSE06-D3(BJ)": 0.58, "ωB97M-V": 0.57, "spread": "0.05 eV (9%)"}, "vibrations": "calculated", "log10_prefactor_per_second_at_250_C": 11.8}, "log10_rate_of_the_fastest_reaction_per_site_per_second": {"r²SCAN+rVV10": [-5.3, -5.1, -4.1], "rev-vdW-DF2": [-5.9, -4.6, -3.7], "optB88-vdW": [-4.9, -4.3, -3.4], "HSE06-D3(BJ)": [-4.9, -4.1, -3.2], "ωB97M-V": [-6.2, -5.7, -4.6], "spread": [1.3, 1.6, 1.4]}, "other_reactions": [{"equation": "MeSH → SMe* + H*, by S–H scission, opening one of the face's Si–N bonds", "notes_on_the_results": {"doubts": ["At 250 °C its product mostly falls back."]}}]}}, "inhibitor_layers": {"W(110)": {"form": "a layer of CH₃S from MeSH, held by S–W bonds (MeSH → CH₃S* + ½ H₂)", "doubts": ["Some of these results are doubtful; see the notes after them."], "molecules_in_the_cell": 12, "molecules_per_nm2": 8.1, "height_Å": 4.1, "bonds_to_the_face": {"S–W": {"for_each_molecule": 2.9, "mean_Å": 2.52}}, "share_of_the_face_hidden_from_above": 0.99, "widest_opening_from_above_Å": 0.6, "widest_opening_with_one_missing_Å": 1.8, "energy_of_adding_the_first_eV": {"r²SCAN+rVV10": -2.57, "rev-vdW-DF2": -2.37, "optB88-vdW": -2.31, "spread": "0.26 eV (10%)"}, "loss_by_heat": {"equation": "CH₃S* → CH₃* + S*", "doubts": ["Some of these results are doubtful; see the notes after them."], "top_eV": {"r²SCAN+rVV10": 0.82, "rev-vdW-DF2": 0.83, "optB88-vdW": 0.92, "spread": "0.10 eV (12%)"}, "reaction_energy_eV": {"r²SCAN+rVV10": 0.14, "rev-vdW-DF2": 0.19, "optB88-vdW": 0.24, "spread": "0.10 eV (71%)"}, "vibrations": "calculated and estimated", "log10_rate_of_crossing_its_top_per_molecule_per_second": {"r²SCAN+rVV10": [3.7, 5.5, 6.7], "rev-vdW-DF2": [3.7, 5.5, 6.7], "optB88-vdW": [2.6, 4.6, 5.9], "spread": [1.1, 0.9, 0.8]}, "notes_on_the_results": {"doubts": ["By r²SCAN+rVV10 at 250 °C its product mostly falls back, so its rate of crossing is an upper limit on its decomposing by this path.", "A stretch of its way has no located saddle, and a higher one may lie there.", "In CH₃S* → CH₃* + S* nothing was followed to the gas. Its products lie where the path ended, which may be far above their lowest places. So the molecule may decompose nearly as fast as it crosses that top."]}}, "loss_by_H₂O": {"equation": "CH₃S* + H₂O → MeSH + OH*", "doubts": ["Some of these results are doubtful; see the notes after them."], "top_eV": {"r²SCAN+rVV10": 1.18, "rev-vdW-DF2": 1.27, "optB88-vdW": 1.28, "spread": "0.10 eV (8%)"}, "reaction_energy_with_the_by_product_in_the_gas_eV": {"r²SCAN+rVV10": 0.71, "rev-vdW-DF2": 0.74, "optB88-vdW": 0.68, "spread": "0.06 eV (8%)"}, "the_same_with_the_product_settled_to_a_lower_form_which_the_rates_do_not_use_eV": {"r²SCAN+rVV10": 0.55, "rev-vdW-DF2": 0.55, "optB88-vdW": 0.5, "spread": "0.05 eV (9%)"}, "vibrations": "calculated", "log10_rate_per_molecule_per_second": {"r²SCAN+rVV10": [-11.9, -9.4, -7.6], "rev-vdW-DF2": [-13.0, -10.2, -8.3], "optB88-vdW": [-13.1, -10.3, -8.4], "spread": [1.2, 0.9, 0.8]}, "notes_on_the_results": {"doubts": ["A stretch of its way has no located saddle, and a higher one may lie there.", "The layer is crowded, in that its weakest molecule gains 1.6 eV less than a lone one in r²SCAN+rVV10. Any one molecule's loss can relieve that, so a fast loss may only thin the layer."]}}, "notes_on_the_results": {"doubts": ["The program warned of the cell with 10 molecules (density in vacuum).", "The program warned of the cell with 11 molecules (density in vacuum).", "The program warned of the cell with 12 molecules (density in vacuum).", "The program warned of the cell with 13 molecules (density in vacuum).", "The program warned of the layer with a hole (density in vacuum)."]}}, "Si₃N₄": {"form": "a layer of CH₃S from MeSH, held by S–Si bonds, in place of some of the face's NH₂ (MeSH + NH₂* → CH₃S* + NH₃)", "molecules_in_the_cell": 4, "molecules_per_nm2": 3.4, "height_Å": 2.1, "bonds_to_the_face": {"S–Si": {"for_each_molecule": 1.0, "mean_Å": 2.16}}, "share_of_the_face_hidden_from_above": 0.61, "widest_opening_from_above_Å": 3.7, "widest_opening_with_one_missing_Å": 5.1, "face's_protons_left_in_the_cell": {"N–H": 7}, "energy_of_adding_the_first_eV": {"r²SCAN+rVV10": -0.2, "rev-vdW-DF2": -0.24, "optB88-vdW": -0.26, "HSE06-D3(BJ)": -0.36, "ωB97M-V": -0.22, "spread": "0.16 eV (80%)"}, "notes_on_the_results": {"doubts": ["By r²SCAN+rVV10 this form wouldn't be taken up in 100 s at 100 Pa and then stay for a second, between 100 and 300 °C, so the layer may not form."]}}}, "precursor_on_a_full_layer": {"W(110)": {"note": "These take the layer as given, though r²SCAN+rVV10 doesn't show it to stay at 150 or 250 or 350 °C.", "cell": "1.48 nm², with 144 atoms in the slab and its layer, 2×2 k-points and a cutoff of 510 eV", "not_searched": ["The clean face's reaction HfCp(NMe₂)₃ → Hf(NMe₂)₃* + C₅H₅* wasn't searched here."], "whole_molecule": {"held_by": "no bond or hydrogen bond, going by distances", "shortest_distances_Å": {"its H to an inhibitor's H": 2.19}, "height_of_its_Hf_above_the_undisturbed_layer's_highest_heavy_atom_Å": 4.1, "bader_charge_of_the_bound_molecule_e": 0.0, "binding_energy_eV": {"r²SCAN+rVV10": -0.75, "rev-vdW-DF2": -0.63, "optB88-vdW": -0.9, "spread": "0.27 eV (36%)"}, "vibrations": "estimated", "desorption": {"log10_prefactor_per_second_at_250_C": 19.1, "log10_rate_constant_per_second": {"r²SCAN+rVV10": [11.5, 13.0, "at once"], "rev-vdW-DF2": ["at once", "at once", "at once"], "optB88-vdW": [9.7, 11.5, 12.7]}}}, "fastest_reaction_by_r²SCAN+rVV10_at_250_C": {"equation": "HfCp(NMe₂)₃ → C₁₁H₂₂HfN₃* + H*, by C–H scission", "doubts": ["Some of these results are doubtful; see the notes after them."], "sort": "scission of one of its C–H bonds", "lengths_at_its_top_Å": {"C–H, parting": 1.79}, "barrier_eV": {"r²SCAN+rVV10": 3.42, "rev-vdW-DF2": 3.6, "optB88-vdW": 3.89, "spread": "0.47 eV (14%)"}, "top_eV": {"r²SCAN+rVV10": 2.67, "rev-vdW-DF2": 2.98, "optB88-vdW": 2.99, "spread": "0.32 eV (12%)"}, "reaction_energy_eV": {"r²SCAN+rVV10": 1.1, "rev-vdW-DF2": 1.29, "optB88-vdW": 1.22, "spread": "0.19 eV (17%)"}, "vibrations": "estimated", "log10_prefactor_per_second_at_250_C": 11.1, "notes_on_the_results": {"doubts": ["Its product has a HfC₁₁H₂₂N₃ with no bond to the face or the layer. Whether that would stay wasn't calculated."]}}, "log10_rate_of_the_fastest_reaction_per_site_per_second": {"r²SCAN+rVV10": [-34.5, -28.7, -24.8], "rev-vdW-DF2": [-38.1, -31.6, -27.2], "optB88-vdW": [-38.2, -31.7, -27.3], "spread": [3.7, 3.0, 2.5]}}, "Si₃N₄": "It wasn't calculated, since this layer isn't shown to stay at any of these temperatures, by any of the methods."}, "precursor_on_a_layer_with_one_molecule_missing": {"W(110)": {"note": "These take the layer as given, though r²SCAN+rVV10 doesn't show it to stay at 150 or 250 or 350 °C.", "cell": "1.48 nm², with 139 atoms in the slab and its layer, 2×2 k-points and a cutoff of 510 eV", "not_searched": ["The clean face's reaction HfCp(NMe₂)₃ → Hf(NMe₂)₃* + C₅H₅* wasn't searched here."], "whole_molecule": {"held_by": "no bond or hydrogen bond, going by distances", "shortest_distances_Å": {"its H to an inhibitor's S": 2.82}, "height_of_its_Hf_above_the_undisturbed_layer's_highest_heavy_atom_Å": 4.1, "bader_charge_of_the_bound_molecule_e": -0.01, "binding_energy_eV": {"r²SCAN+rVV10": -0.73, "rev-vdW-DF2": -0.61, "optB88-vdW": -0.87, "spread": "0.26 eV (36%)"}, "vibrations": "estimated", "desorption": {"log10_rate_constant_per_second": {"r²SCAN+rVV10": [11.7, "at once", "at once"], "rev-vdW-DF2": ["at once", "at once", "at once"], "optB88-vdW": [10.0, 11.8, 13.0]}}}, "fastest_reaction_by_r²SCAN+rVV10_at_250_C": {"equation": "HfCp(NMe₂)₃ → C₁₁H₂₂HfN₃* + H*, by C–H scission", "doubts": ["Some of these results are doubtful; see the notes after them."], "sort": "scission of one of its C–H bonds", "lengths_at_its_top_Å": {"C–H, parting": 1.97}, "barrier_eV": {"r²SCAN+rVV10": 2.35, "rev-vdW-DF2": 2.41, "optB88-vdW": 2.54, "spread": "0.19 eV (8%)"}, "top_eV": {"r²SCAN+rVV10": 1.62, "rev-vdW-DF2": 1.8, "optB88-vdW": 1.67, "spread": "0.18 eV (11%)"}, "reaction_energy_eV": {"r²SCAN+rVV10": 0.47, "rev-vdW-DF2": 0.64, "optB88-vdW": 0.54, "spread": "0.17 eV (36%)"}, "vibrations": "estimated", "log10_prefactor_per_second_at_250_C": 11.9, "notes_on_the_results": {"doubts": ["By r²SCAN+rVV10 at 250 °C its H could return within a second, so its rate holds only if that H is carried off.", "Its saddle wasn't followed down to the reactants and the products.", "Its product has a HfC₁₁H₂₂N₃ with no bond to the face or the layer. Whether that would stay wasn't calculated.", "The search met a form of the layer that lies 0.26 eV below the one that it was given, and its energies count from that."]}}, "log10_rate_of_the_fastest_reaction_per_site_per_second": {"r²SCAN+rVV10": [-21.2, -17.8, -15.4], "rev-vdW-DF2": [-23.3, -19.5, -16.9], "optB88-vdW": [-21.7, -18.2, -15.8], "spread": [2.1, 1.7, 1.5]}, "notes_on_the_results": {"doubts": ["The search met a form of the layer that lies 0.26 eV below the one that it was given, and its energies count from that."]}}, "Si₃N₄": "It wasn't calculated, since this layer isn't shown to stay at any of these temperatures, by any of the methods."}, "comparison": {"about": "These are calculated steps on ideal slabs, and no forecast of whether or where a film grows, even where the methods agree. A rule that we built on such steps called 22 of 50 published cases of selective deposition rightly (44%), where always saying “no selectivity” gets 25. What follows comes from the same states as the rates above. The precursor's uptake is how often an empty site gains it for at least a second. Where the bound molecule stays that long, every collision is assumed to count, less any that a calculated saddle before that state turns back. Otherwise it's the collisions times the chance of its likeliest reaction that leaves its central atom there. It has a range where a product can fall back or carry that atom off, or where the whole molecule, if it ignored its neighbours, would fill most sites but leaves within a second, as the further step that uses that state up takes a second or no time. Where r²SCAN+rVV10 has a by-product leave within that second, its calculated exit is the further step, and gives no range. By our own criterion the inhibitor stays where a lone molecule takes the layer's form within 100 s at 100 Pa, and then can't return to the gas within a second. A form that loses an H to a metal, or an acidic one to a bare metallic nitride's N or a metal's adsorbed O (whose hop to the metal is assumed), stays instead unless it's over 0.2 eV uphill in free energy, with that H adsorbed or gone as H₂ at 0.1 Pa, and always where we lack the H's energy. The layer is then taken to be complete, unless heat removes one of its molecules, or takes one over the top of a scission on a metal (other than a β hydrogen's), within a second, which may only thin it, and the precursor then has no rate. Nor has it where a form that wouldn't last crosses such a top, or loses one of two fragments other than H, sooner than it returns to the gas. Otherwise, where no form stays the surface is taken to be clean, though a few molecules may still break there, and where only another form does, whose layer wasn't calculated, the precursor has no rate. A layer is full by our own cut-off on what a further molecule gains, and a missing molecule's site is as it was before the inhibitor came. Further bonds, cross-links and reactions of a molecule's leftover ligands are left out, and only a few sorts of loss were searched. A form that has given off a by-product is assumed not to return, though on a hydroxylated oxide it might, by taking a neighbouring OH's proton.", "the_inhibitor's_fate": {"W(110)": {"r²SCAN+rVV10": ["thins or decomposes", "thins or decomposes", "thins or decomposes"], "rev-vdW-DF2": ["thins or decomposes", "thins or decomposes", "thins or decomposes"], "optB88-vdW": ["thins or decomposes", "thins or decomposes", "thins or decomposes"]}, "Si₃N₄": {"r²SCAN+rVV10": ["reacts too slowly to stay", "reacts too slowly to stay", "reacts too slowly to stay"], "rev-vdW-DF2": ["reacts too slowly to stay", "reacts too slowly to stay", "reacts too slowly to stay"], "optB88-vdW": ["reacts too slowly to stay", "reacts too slowly to stay", "reacts too slowly to stay"], "HSE06-D3(BJ)": ["reacts too slowly to stay", "reacts too slowly to stay", "reacts too slowly to stay"], "ωB97M-V": ["reacts too slowly to stay", "reacts too slowly to stay", "reacts too slowly to stay"]}}, "log10_of_the_precursor's_uptake_on_W(110)_over_that_on_Si₃N₄": {"without the inhibitor": {"r²SCAN+rVV10": [2.6, 3.7, 4.4], "rev-vdW-DF2": [4.7, 5.4, 5.8], "optB88-vdW": [1.1, 2.4, 3.3], "spread": [3.6, 3.0, 2.5]}}, "at_250_C": {"the inhibitor": "By r²SCAN+rVV10, on W(110) the inhibitor thins or decomposes, and on Si₃N₄ it reacts too slowly to stay. On W(110) heat breaks up a better-held molecule of the layer in very roughly 10^-6 s (CH₃S* → CH₃* + S*, +0.1 eV), though its fragments may rejoin. What that leaves can differ from the calculated gap.", "without the inhibitor": "By r²SCAN+rVV10, on W(110) the precursor binds by 4.5 eV and stays, and is assumed to be taken up at every collision, which is an upper limit, as any barrier on its way in is left out. On W(110) its bound state already has a bond far longer than in the gas, and so is partly reacted. On Si₃N₄ the precursor is taken up by reacting (N–H* + HfCp(NMe₂)₃ → N–Hf(C₅H₅)(NMe₂)₂* + HNMe₂), at about 10^0 s⁻¹. On Si₃N₄ a reaction whose path wasn't found could be faster. Its calculated uptake is at least tenfold faster on W(110) by all 3 methods. It's over 1 s⁻¹ on both by r²SCAN+rVV10 and optB88-vdW."}}, "run_times": {"about": "Measured hours of all the calculations that this pair draws on, most of which other records share. A card is a GPU.", "programs": ["dft", "dft", "PET-MAD-S 1.6.0", "simple-dftd3 1.7"], "r²SCAN+rVV10": {"core_hours": 1517.85, "card_hours": 0.26}, "rev-vdW-DF2": {"core_hours": 216.42}, "optB88-vdW": {"core_hours": 166.16}, "HSE06-D3(BJ)": {"core_hours": 12.97, "card_hours": 0.1}, "ωB97M-V": {"core_hours": 26.01, "card_hours": 0.17}, "searches, and other runs": {"core_hours": 574.97, "card_hours": 0.27}}}